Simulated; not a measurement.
{"formula": "La3CuAu2In3", "space_group": "P-62m", "property": "optical response and colour of a metal", "method": {"name": "r²SCAN", "program": "dft", "known_error": "In our tests on 21 metals, its reflectance near 633 nm missed the measured one by 4 percentage points in the median, but by 19 to 28 in copper, TiN and AuAl₂, and in an earlier test by 38 in VN."}, "notes": ["The spectrum is that of independent particles, without local fields or spin–orbit coupling. The free electrons' damping isn't calculated, but taken as 0.1 eV. The transitions between bands are smeared by 0.1 eV, and their lifetimes, which would smooth peaks and dips, are left out.", "A reflectance is a flat surface's at normal incidence, and the colour is that of its mirror reflection in daylight. They and ε are means over polarisations. The film is free-standing and has that mean ε, and the sunlight is AM1.5G. The sphere is far smaller than the wavelength, and a value for a range is a mean over photon energy.", "r²SCAN puts the filled d bands of Au too high, so any transitions from them begin too low, in a true metal by some tenths of an eV. r²SCAN misplaces the f levels of La, so the transitions from or to them are unreliable.", "The lowest plasmon is taken as the first energy at which ε₁ rises through zero with an ε₂ under 2, or under 5 if that zero is sharp. The strongest peak of energy loss can lie far higher. Over 8 eV ε₁ often grazes zero, so the plasmon can be many eV wide, and another zero could have counted. Its energy hasn't been tested against measurement."], "structure": {"cell": {"a": 7.848, "c": 4.194}, "sites": [["La", "3f", 0.4131, 0, 0], ["Cu", "1a", 0, 0, 0], ["Au", "2d", "1/3", "2/3", 0.5], ["In", "3g", 0.766, 0, 0.5]], "relaxed_in": "r²SCAN", "starting_structure": "a guess, made by putting other elements into another crystal's structure, and relaxing or resizing it with learned potentials"}, "values": {"unscreened_plasma_energy_of_free_electrons_eV": 2.93, "least_unscreened_plasma_energy_over_polarisations_eV": 2.19, "polarisation_of_plasmon_and_onset": "along c", "lowest_plasmon_eV": 12.43, "interband_onset_eV": null, "reflectance_percent": {"450 nm": 47, "550 nm": 59, "633 nm": 59, "650 nm": 59}, "permittivity_at_633_nm": {"ε1": -4.8, "ε2": 21}, "interband_ε2": {"0.5 eV": 71, "0.75 eV": 48, "1 eV": 45, "1.25 eV": 35, "1.5 eV": 29, "2 eV": 21, "3 eV": 11, "5 eV": 6.9}, "plasmonic_quality_−ε1/ε2_at_633_nm": 0.23, "colour_CIELAB": {"L*": 81, "a*": -3, "b*": 10, "C*": 10}, "sunlight_absorbed_by_an_opaque_piece_percent": 41, "daylight_through_a_10_nm_film_percent": 25, "width_of_hyperbolic_range_eV": 0.0, "absorption_of_a_small_sphere_in_water_um2_per_um3": {"400 to 700 nm": 19, "700 to 1350 nm": 4.7}, "mean_interband_ε2_from_800_to_2500_nm": 45}, "ground_state": {"method": "r²SCAN", "program": "dft", "energy_above_hull_meV_per_atom": 0, "magnetic_order": "none"}, "notes_on_the_results": {"notes": ["The free electrons' plasma energy is 2.93 eV (2.2 across c and 4.0 along c). The plasmon is given for light polarised along c, where the crystal conducts best. That polarisation's ε₁ first rises through zero at 0.64 eV, but with an ε₂ of 48 that is too damped to count as a plasmon. The lowest zero that is sharp, or has little loss, is the plasmon at 12.43 eV.", "Up to 8 eV, the mean ε₂ of the transitions between bands has a local peak of 72 at 0.6 eV. For light polarised along c, the ε₂ of the transitions between bands is already over 1 at 0.3 eV, the lowest energy that is looked at, so no onset is given. A clear window, in which it stays under 1 just above the plasmon, is looked for only where the plasmon lies under 5 eV.", "At 633 nm, depending on the polarisation, it reflects 61% across c and 54% along c, a contrast of 8 points by the unrounded values.", "The absorption of a small sphere of it in water has no strong, clear peak between 0.5 and 5 eV, but rises to 77 μm² per μm³ by 5 eV. The sphere's plasmon needs ε₁ near −3.5 and a small ε₂.", "From 2.66 eV to 4.15 eV, ε₁ is negative for one polarisation and positive for another, and that is the widest of several such stretches. But to count as hyperbolic it has to be larger in size than ε₂ in both, and no such range is 0.05 eV wide. Within that stretch it comes nearest at 2.80 eV, where ε is −3.9 + 13i across c and 2.5 + 7.6i along c."]}, "run_times": {"this_property": ["r²SCAN single point with independent-particle optics (9 atoms, 396 k-points, 165 bands, k·p interpolation between the k-points): 2.8 min on 4 vCPUs (AMD EPYC)."]}}